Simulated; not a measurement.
{"pair": "La–Pb", "atomic_numbers": [57, 82], "series": ["Short-range repulsion between La and another atom", "Short-range repulsion between Pb and another atom"], "about": "The energy of two neutral atoms as they're pushed together, over that of the separate atoms in the same method. It sets how an ion scatters and slows in plasma etching, sputtering and implantation. Each value is that of the lowest electronic state found with the nuclei at rest. A real collision can be too fast to stay in that state, and can eject electrons, and in a solid the neighbours change the last few eV.", "method": "All-electron calculations in PySCF, spin-unrestricted, with scalar relativity (spin-free X2C), Gaussian nuclei, density fitting and no spin–orbit coupling. The basis is Dyall's uncontracted all-electron triple-zeta one, to which we added even-tempered diffuse functions, and d and f functions in its gaps. It has no counterpoise correction. Of the functionals, r²SCAN is the main one, and only ωB97M-V has a term for dispersion.", "search": "At each distance r²SCAN searched the spins and the numbers of filled σ, π, δ and φ orbitals, in the like double-zeta basis, with real orbitals and the symmetry C2v. It moved one electron at a time, tried the neighbouring distances' configurations and orbitals, and tried opposite spins on the two atoms. The other methods ranked up to twelve of its configurations within 2 eV of its lowest, in that basis. Its own lowest few and each of theirs were then run in the triple-zeta basis, where each method gives its lowest. They all start from r²SCAN's orbitals, so they can miss a state that it puts higher or lacks, as where Hartree–Fock would part the two spins further, or slide into another of the same symmetry. No solution's stability was tested, so one may be a saddle point, and too high. For each free atom, up to eight within 2 eV were run in every method. A d-block atom was also run from every high-spin filling of its s and d orbitals, and of their hybrids. Under about 100 eV, Hartree–Fock then made a like search of its own for the pair, and gives the lower of its two results. MP2 and CCSD(T) weren't run on that search's states.", "correlated_methods": "CCSD(T) is unrestricted MP2 in the triple-zeta basis, plus the difference between CCSD(T) and MP2 in the double-zeta one, without its highest empty orbitals. For the pair it's the lowest over the configurations that are lowest in r²SCAN, ωB97M-V or MP2. A run with an amplitude over 0.6 has broken down, and isn't counted, for the pair or for an atom. CCSD(T) also needs the same Hartree–Fock determinant in both bases. So under 100 eV it isn't given where a jump in the difference between their MP2 correlation energies suggests otherwise, as at about 0.2% of points. MP2 and CCSD(T) correlate the outer 25 of the 139 electrons, and are given only at distances where a gap still lies between those and the rest. In MP2 tests of four heavy pairs that freeze shallow shells, that raised the repulsion by up to 4% at 20 to 110 eV, and by up to 16% at a few eV.", "formulas": "ZBL, Kr–C and Molière aren't calculations of this pair. They're the general screened Coulomb formulas that simulators of sputtering and implantation use, with the last two on Firsov's screening length, as in SDTrimSP's manual (Mutzke et al., report IPP 2019-02).", "numerical_checks": "A sample of 89 pairs was searched again, about twice as widely. Atoms with open d shells are the hardest to search, and there is one such atom in 39 of those pairs, and two in 14. Of the sample's 1845 distances, the second search was over 0.05 eV lower at 5 (at worst by 0.08 eV, for Mg–La at 2.2 Å, or 4% of its energy of 2.11 eV), and the first at 4 (at worst by 0.12 eV, for Br–Zr at 2 Å, or 7.1% of its energy of -1.67 eV). At 24 test geometries of 12 pairs, a much finer grid, exact integrals on the same density, and dropping fewer nearly dependent functions each moved r²SCAN's repulsion by at most 0.004 eV, and at most 0.7%.", "lab_check": "This sort of pair hasn't been checked against measurements, which we have only for pairs of noble gases. Pairs of noble gases missed our check against 26 curves of 14 pairs, which were fitted to the scattering of fast beams between 1954 and 1974, and mostly come from one review (Leonas, Sov. Phys. Usp. 15, 266 (1973)). At the middles of those curves, from 0.4 to 78 eV, r²SCAN's closest approach is off by a mean 5.4% (the mark was 5%, the signed mean is +3.7% and the worst 13%), CCSD(T)'s by 5.4% and the ZBL formula's by 9.7%. In its changes between pairs, of a mean 0.61 Å, r²SCAN is off by 21% (the mark was a third), with the right sign in 219 of the 222 over 0.1 Å.", "doubts": ["CCSD(T) puts the free La atom's configuration that is lowest in r²SCAN 0.4 eV over another. So the two methods' curves end in unlike atoms, and r²SCAN's last few eV are less sure, as are the formulas' errors against them.", "All the methods lack spin–orbit coupling, which is strong in Pb. In rough tests of six pairs with W, Pt, Pb or Bi (smeared r²SCAN without spin, in the double-zeta basis), it raised the repulsion by 8 to 48% at 2 to 5 eV, and moved it by up to 5% near 35 eV, and by at most 0.6% over 200 eV. So the last few eV are probably too low, and the free atom's spin needn't be the real one's.", "Some of these results are doubtful; see the notes after them."], "free_atoms_in_r²SCAN": {"La": {"spin": 3, "highest_filled_level_eV": -2.94, "spin_in_other_methods": {"LDA": 1, "PBE0": 1, "ωB97M-V": 1, "MP2": 1, "CCSD(T)": 1}}, "Pb": {"spin": 2, "highest_filled_level_eV": -4.2}}, "energies_eV": [{"distance_Å": 0.4, "r²SCAN": 9612.5, "LDA": 9588.0, "PBE0": 9607.4, "ωB97M-V": 9612.2, "Hartree–Fock": 9629.4, "ZBL": 10766.6, "Kr–C": 9171.9, "Molière": 11235.6}, {"distance_Å": 0.45, "r²SCAN": 6765.7, "LDA": 6745.1, "PBE0": 6762.4, "ωB97M-V": 6766.6, "Hartree–Fock": 6783.6, "MP2": 6775.4, "CCSD(T)": 6777.6, "ZBL": 7559.6, "Kr–C": 6346.2, "Molière": 8069.1}, {"distance_Å": 0.5, "r²SCAN": 4914.4, "LDA": 4896.1, "PBE0": 4912.5, "ωB97M-V": 4916.5, "Hartree–Fock": 4936.0, "MP2": 4925.6, "CCSD(T)": 4928.9, "ZBL": 5430.5, "Kr–C": 4492.0, "Molière": 5880.7}, {"distance_Å": 0.6, "r²SCAN": 2706.8, "LDA": 2691.0, "PBE0": 2706.4, "ωB97M-V": 2709.8, "Hartree–Fock": 2734.0, "MP2": 2715.9, "CCSD(T)": 2722.5, "ZBL": 2954.3, "Kr–C": 2374.1, "Molière": 3223.3}, {"distance_Å": 0.7, "r²SCAN": 1568.8, "LDA": 1555.8, "PBE0": 1569.5, "ωB97M-V": 1572.3, "Hartree–Fock": 1593.6, "MP2": 1574.1, "CCSD(T)": 1580.1, "ZBL": 1694.7, "Kr–C": 1322.8, "Molière": 1820.1}, {"distance_Å": 0.8, "r²SCAN": 959.8, "LDA": 948.4, "PBE0": 959.7, "ωB97M-V": 962.0, "Hartree–Fock": 980.2, "MP2": 965.9, "CCSD(T)": 969.6, "ZBL": 1011.6, "Kr–C": 764.9, "Molière": 1049.6}, {"distance_Å": 0.9, "r²SCAN": 600.6, "LDA": 592.1, "PBE0": 600.4, "ωB97M-V": 602.4, "Hartree–Fock": 615.8, "MP2": 605.6, "CCSD(T)": 608.3, "ZBL": 623.5, "Kr–C": 454.1, "Molière": 614.9}, {"distance_Å": 1.0, "r²SCAN": 382.6, "LDA": 375.8, "PBE0": 382.2, "ωB97M-V": 383.5, "Hartree–Fock": 394.1, "MP2": 386.6, "CCSD(T)": 387.9, "ZBL": 395.0, "Kr–C": 274.8, "Molière": 364.8}, {"distance_Å": 1.1, "r²SCAN": 248.5, "LDA": 243.0, "PBE0": 248.3, "ωB97M-V": 249.3, "Hartree–Fock": 258.3, "MP2": 251.1, "CCSD(T)": 252.5, "ZBL": 256.3, "Kr–C": 168.7, "Molière": 218.6}, {"distance_Å": 1.2, "r²SCAN": 165.8, "LDA": 161.3, "PBE0": 165.8, "ωB97M-V": 166.5, "Hartree–Fock": 174.1, "MP2": 167.8, "CCSD(T)": 169.2, "ZBL": 169.9, "Kr–C": 104.7, "Molière": 132.1}, {"distance_Å": 1.3, "r²SCAN": 112.9, "LDA": 109.2, "PBE0": 112.9, "ωB97M-V": 113.4, "Hartree–Fock": 119.9, "MP2": 114.7, "CCSD(T)": 115.8, "ZBL": 114.9, "Kr–C": 65.5, "Molière": 80.37}, {"distance_Å": 1.4, "r²SCAN": 77.96, "LDA": 74.82, "PBE0": 77.95, "ωB97M-V": 78.33, "Hartree–Fock": 83.82, "MP2": 79.24, "CCSD(T)": 80.28, "ZBL": 79.04, "Kr–C": 41.28, "Molière": 49.19}, {"distance_Å": 1.5, "r²SCAN": 54.16, "LDA": 51.42, "PBE0": 54.11, "ωB97M-V": 54.42, "Hartree–Fock": 59.19, "MP2": 54.97, "CCSD(T)": 55.96, "ZBL": 55.25, "Kr–C": 26.16, "Molière": 30.27}, {"distance_Å": 1.6, "r²SCAN": 37.53, "LDA": 35.09, "PBE0": 37.46, "ωB97M-V": 37.73, "Hartree–Fock": 41.99, "MP2": 38.04, "CCSD(T)": 38.97, "ZBL": 39.18, "Kr–C": 16.66, "Molière": 18.7}, {"distance_Å": 1.8, "r²SCAN": 17.27, "LDA": 15.15, "PBE0": 17.18, "ωB97M-V": 17.39, "Hartree–Fock": 20.86, "MP2": 17.36, "CCSD(T)": 18.13, "ZBL": 20.41, "Kr–C": 6.836, "Molière": 7.224}, {"distance_Å": 2.0, "r²SCAN": 7.013, "LDA": 5.212, "PBE0": 6.903, "ωB97M-V": 7.066, "Hartree–Fock": 10.05, "MP2": 6.941, "CCSD(T)": 7.585, "ZBL": 11.05, "Kr–C": 2.841, "Molière": 2.825}, {"distance_Å": 2.2, "r²SCAN": 1.842, "LDA": 0.446, "PBE0": 1.838, "ωB97M-V": 1.985, "Hartree–Fock": 4.61, "MP2": 1.832, "CCSD(T)": 2.355, "ZBL": 6.146, "Kr–C": 1.193, "Molière": 1.116}, {"distance_Å": 2.4, "r²SCAN": -0.654, "LDA": -1.811, "PBE0": -0.634, "ωB97M-V": -0.41, "Hartree–Fock": 1.934, "MP2": -0.538, "CCSD(T)": -0.188, "ZBL": 3.492, "Kr–C": 0.505, "Molière": 0.444}, {"distance_Å": 2.6, "r²SCAN": -1.642, "LDA": -2.672, "PBE0": -1.614, "ωB97M-V": -1.322, "Hartree–Fock": 0.223, "MP2": -1.45, "CCSD(T)": -1.253, "ZBL": 2.014, "Kr–C": 0.215, "Molière": 0.178}], "closest_approach": {"about": "The turning point of a head-on collision with that energy in the centre-of-mass frame, by interpolating each method's energies.", "values": [{"energy_eV": 1, "distance_Å": {"r²SCAN": 2.251, "LDA": 2.167, "PBE0": 2.252, "ωB97M-V": 2.263, "Hartree–Fock": 2.48, "MP2": 2.253, "CCSD(T)": 2.286, "ZBL": 2.86, "Kr–C": 2.241, "Molière": 2.224}, "formulas'_errors_in_%_of_r²SCAN's_distance": {"ZBL": 27.0, "Kr–C": -0.5, "Molière": -1.2}, "of_the_methods_but_Hartree–Fock": {"spread_in_%_of_r²SCAN's_distance": 5.3, "against_ZBL": "all stop the atoms closer together"}}, {"energy_eV": 3, "distance_Å": {"r²SCAN": 2.141, "LDA": 2.075, "PBE0": 2.14, "ωB97M-V": 2.146, "Hartree–Fock": 2.311, "MP2": 2.139, "CCSD(T)": 2.166, "ZBL": 2.455, "Kr–C": 1.988, "Molière": 1.987}, "formulas'_errors_in_%_of_r²SCAN's_distance": {"ZBL": 14.7, "Kr–C": -7.2, "Molière": -7.2}, "of_the_methods_but_Hartree–Fock": {"spread_in_%_of_r²SCAN's_distance": 4.2, "against_ZBL": "all stop the atoms closer together"}}, {"energy_eV": 10, "distance_Å": {"r²SCAN": 1.926, "LDA": 1.886, "PBE0": 1.924, "ωB97M-V": 1.928, "Hartree–Fock": 2.001, "MP2": 1.925, "CCSD(T)": 1.94, "ZBL": 2.033, "Kr–C": 1.714, "Molière": 1.731}, "formulas'_errors_in_%_of_r²SCAN's_distance": {"ZBL": 5.5, "Kr–C": -11.0, "Molière": -10.1}, "of_the_methods_but_Hartree–Fock": {"spread_in_%_of_r²SCAN's_distance": 2.8, "against_ZBL": "all stop the atoms closer together"}}, {"energy_eV": 30, "distance_Å": {"r²SCAN": 1.659, "LDA": 1.639, "PBE0": 1.659, "ωB97M-V": 1.661, "Hartree–Fock": 1.697, "MP2": 1.662, "CCSD(T)": 1.67, "ZBL": 1.68, "Kr–C": 1.47, "Molière": 1.502}, "formulas'_errors_in_%_of_r²SCAN's_distance": {"ZBL": 1.3, "Kr–C": -11.4, "Molière": -9.5}, "of_the_methods_but_Hartree–Fock": {"spread_in_%_of_r²SCAN's_distance": 1.8, "against_ZBL": "all stop the atoms closer together"}}, {"energy_eV": 100, "distance_Å": {"r²SCAN": 1.332, "LDA": 1.323, "PBE0": 1.332, "ωB97M-V": 1.334, "Hartree–Fock": 1.35, "MP2": 1.337, "CCSD(T)": 1.34, "ZBL": 1.337, "Kr–C": 1.21, "Molière": 1.256}, "formulas'_errors_in_%_of_r²SCAN's_distance": {"ZBL": 0.3, "Kr–C": -9.2, "Molière": -5.7}, "of_the_methods_but_Hartree–Fock": {"spread_in_%_of_r²SCAN's_distance": 1.3, "against_ZBL": "they disagree on the sign"}}, {"energy_eV": 300, "distance_Å": {"r²SCAN": 1.056, "LDA": 1.051, "PBE0": 1.055, "ωB97M-V": 1.056, "Hartree–Fock": 1.064, "MP2": 1.058, "CCSD(T)": 1.059, "ZBL": 1.063, "Kr–C": 0.982, "Molière": 1.038}, "formulas'_errors_in_%_of_r²SCAN's_distance": {"ZBL": 0.7, "Kr–C": -7.0, "Molière": -1.7}, "of_the_methods_but_Hartree–Fock": {"spread_in_%_of_r²SCAN's_distance": 0.8, "against_ZBL": "all stop the atoms closer together"}}, {"energy_eV": 1000, "distance_Å": {"r²SCAN": 0.791, "LDA": 0.789, "PBE0": 0.791, "ωB97M-V": 0.792, "Hartree–Fock": 0.796, "MP2": 0.793, "CCSD(T)": 0.794, "ZBL": 0.802, "Kr–C": 0.75, "Molière": 0.809}, "formulas'_errors_in_%_of_r²SCAN's_distance": {"ZBL": 1.4, "Kr–C": -5.2, "Molière": 2.2}, "of_the_methods_but_Hartree–Fock": {"spread_in_%_of_r²SCAN's_distance": 0.6, "against_ZBL": "all stop the atoms closer together"}}, {"energy_eV": 3000, "distance_Å": {"r²SCAN": 0.582, "LDA": 0.581, "PBE0": 0.582, "ωB97M-V": 0.582, "Hartree–Fock": 0.584, "MP2": 0.583, "CCSD(T)": 0.583, "ZBL": 0.597, "Kr–C": 0.562, "Molière": 0.612}, "formulas'_errors_in_%_of_r²SCAN's_distance": {"ZBL": 2.6, "Kr–C": -3.4, "Molière": 5.2}, "of_the_methods_but_Hartree–Fock": {"spread_in_%_of_r²SCAN's_distance": 0.3, "against_ZBL": "all stop the atoms closer together"}}]}, "momentum_transfer_cross_section": {"about": "The classical scattering integral of 1 − cos θ over the impact area, at that energy in the centre-of-mass frame, by our own quadrature. A calculated curve counts only where it's positive, so the pair's attraction is left out. The nuclear stopping is the energy that the moving atom loses to one at rest, integrated over the impact area, and so is that area times half its loss in a head-on collision. It's for the elements' mean masses, and leaves out electronic stopping.", "values": [{"energy_eV": 100, "area_Å²": {"r²SCAN": 6.46, "LDA": 6.36, "PBE0": 6.46, "ωB97M-V": 6.47, "Hartree–Fock": 6.64, "MP2": 6.5, "CCSD(T)": 6.53, "ZBL": 6.42, "Kr–C": 5.16, "Molière": 5.49}, "formulas'_errors_in_%_of_r²SCAN's_area": {"ZBL": -0.7, "Kr–C": -20.2, "Molière": -14.9}, "nuclear_stopping": {"La on Pb": {"energy_in_the_laboratory_eV": 167, "eV_Å²": {"r²SCAN": 519.0, "ZBL": 515.0}}, "Pb on La": {"energy_in_the_laboratory_eV": 249, "eV_Å²": {"r²SCAN": 773.0, "ZBL": 768.0}}}}, {"energy_eV": 300, "area_Å²": {"r²SCAN": 4.11, "LDA": 4.07, "PBE0": 4.11, "ωB97M-V": 4.11, "Hartree–Fock": 4.18, "MP2": 4.13, "CCSD(T)": 4.14, "ZBL": 4.12, "Kr–C": 3.48, "Molière": 3.83}, "formulas'_errors_in_%_of_r²SCAN's_area": {"ZBL": 0.4, "Kr–C": -15.2, "Molière": -6.7}, "nuclear_stopping": {"La on Pb": {"energy_in_the_laboratory_eV": 501, "eV_Å²": {"r²SCAN": 989.0, "ZBL": 992.0}}, "Pb on La": {"energy_in_the_laboratory_eV": 747, "eV_Å²": {"r²SCAN": 1480.0, "ZBL": 1480.0}}}}, {"energy_eV": 1000, "area_Å²": {"r²SCAN": 2.37, "LDA": 2.35, "PBE0": 2.37, "ωB97M-V": 2.37, "Hartree–Fock": 2.39, "MP2": 2.38, "CCSD(T)": 2.38, "ZBL": 2.41, "Kr–C": 2.1, "Molière": 2.41}, "formulas'_errors_in_%_of_r²SCAN's_area": {"ZBL": 1.7, "Kr–C": -11.4, "Molière": 1.6}, "nuclear_stopping": {"La on Pb": {"energy_in_the_laboratory_eV": 1670, "eV_Å²": {"r²SCAN": 1900.0, "ZBL": 1930.0}}, "Pb on La": {"energy_in_the_laboratory_eV": 2492, "eV_Å²": {"r²SCAN": 2830.0, "ZBL": 2880.0}}}}, {"energy_eV": 3000, "area_Å²": {"r²SCAN": 1.32, "LDA": 1.32, "PBE0": 1.32, "ωB97M-V": 1.32, "Hartree–Fock": 1.33, "MP2": 1.33, "CCSD(T)": 1.33, "ZBL": 1.38, "Kr–C": 1.22, "Molière": 1.44}, "formulas'_errors_in_%_of_r²SCAN's_area": {"ZBL": 4.3, "Kr–C": -7.9, "Molière": 8.7}, "nuclear_stopping": {"La on Pb": {"energy_in_the_laboratory_eV": 5011, "eV_Å²": {"r²SCAN": 3190.0, "ZBL": 3320.0}}, "Pb on La": {"energy_in_the_laboratory_eV": 7475, "eV_Å²": {"r²SCAN": 4750.0, "ZBL": 4960.0}}}}]}, "electronic_states": {"about": "In r²SCAN. The screening is the energy as a share of the bare nuclei's repulsion. The spin is the excess of electrons with one spin over those with the other, or 2S. Where S² is well over S(S + 1), the determinant mixes several spin states, and its spin needn't be the true ground state's. Other methods' spins are given where their lowest configuration's differs. A dipole is positive if the second atom's end is. The next configuration's energy is over the lowest's, and is given only where one that was run lies within 1 eV. It has to differ in its numbers of σ, π, δ or φ electrons, or of doubly filled orbitals.", "values": [{"distance_Å": 0.4, "screening": 0.0571, "electrons": "47 σ, 56 π, 28 δ, 8 φ", "spin": 1, "S²": 0.75, "highest_filled_level_eV": -2.68, "dipole_D": 0.59, "next_configuration_eV": 0.29, "starts_tried": 5}, {"distance_Å": 0.45, "screening": 0.0452, "electrons": "47 σ, 56 π, 28 δ, 8 φ", "spin": 1, "S²": 0.75, "highest_filled_level_eV": -2.62, "dipole_D": 1.19, "next_configuration_eV": 0.4, "starts_tried": 6}, {"distance_Å": 0.5, "screening": 0.0365, "electrons": "47 σ, 56 π, 28 δ, 8 φ", "spin": 1, "S²": 0.75, "highest_filled_level_eV": -2.36, "dipole_D": 2.12, "next_configuration_eV": 0.08, "starts_tried": 8}, {"distance_Å": 0.6, "screening": 0.0241, "electrons": "46 σ, 57 π, 28 δ, 8 φ", "spin": 1, "S²": 0.75, "highest_filled_level_eV": -2.72, "dipole_D": -0.6, "starts_tried": 11}, {"distance_Å": 0.7, "screening": 0.0163, "electrons": "48 σ, 57 π, 28 δ, 6 φ", "spin": 1, "S²": 1.77, "highest_filled_level_eV": -3.28, "dipole_D": 0.26, "spin_in_other_methods": {"LDA": 3, "PBE0": 3, "ωB97M-V": 3, "Hartree–Fock": 5, "MP2": 3, "CCSD(T)": 3}, "next_configuration_eV": 0.98, "starts_tried": 32}, {"distance_Å": 0.8, "screening": 0.0114, "electrons": "50 σ, 57 π, 28 δ, 4 φ", "spin": 1, "S²": 0.79, "highest_filled_level_eV": -3.39, "dipole_D": 0.87, "spin_in_other_methods": {"Hartree–Fock": 5}, "next_configuration_eV": 0.27, "starts_tried": 32}, {"distance_Å": 0.9, "screening": 0.00803, "electrons": "51 σ, 58 π, 26 δ, 4 φ", "spin": 5, "S²": 8.76, "highest_filled_level_eV": -3.19, "dipole_D": 0.44, "next_configuration_eV": 0.1, "starts_tried": 25}, {"distance_Å": 1.0, "screening": 0.00569, "electrons": "51 σ, 60 π, 24 δ, 4 φ", "spin": 1, "S²": 1.29, "highest_filled_level_eV": -3.29, "dipole_D": -1.5, "next_configuration_eV": 0.12, "starts_tried": 19}, {"distance_Å": 1.1, "screening": 0.00406, "electrons": "51 σ, 60 π, 24 δ, 4 φ", "spin": 1, "S²": 0.75, "highest_filled_level_eV": -3.03, "dipole_D": -2.43, "next_configuration_eV": 0.44, "starts_tried": 16}, {"distance_Å": 1.2, "screening": 0.00296, "electrons": "50 σ, 60 π, 25 δ, 4 φ", "spin": 1, "S²": 0.75, "highest_filled_level_eV": -2.43, "dipole_D": -3.9, "next_configuration_eV": 0.15, "starts_tried": 52}, {"distance_Å": 1.3, "screening": 0.00218, "electrons": "50 σ, 60 π, 25 δ, 4 φ", "spin": 1, "S²": 0.76, "highest_filled_level_eV": -2.46, "dipole_D": -5.29, "next_configuration_eV": 0.57, "starts_tried": 51}, {"distance_Å": 1.4, "screening": 0.00162, "electrons": "50 σ, 60 π, 25 δ, 4 φ", "spin": 1, "S²": 0.76, "highest_filled_level_eV": -2.72, "dipole_D": -6.06, "next_configuration_eV": 0.71, "starts_tried": 48}, {"distance_Å": 1.5, "screening": 0.00121, "electrons": "50 σ, 60 π, 25 δ, 4 φ", "spin": 1, "S²": 0.76, "highest_filled_level_eV": -2.75, "dipole_D": -6.44, "next_configuration_eV": 0.62, "starts_tried": 50}, {"distance_Å": 1.6, "screening": 0.000892, "electrons": "50 σ, 60 π, 25 δ, 4 φ", "spin": 1, "S²": 0.76, "highest_filled_level_eV": -2.81, "dipole_D": -6.15, "next_configuration_eV": 0.39, "starts_tried": 53}, {"distance_Å": 1.8, "screening": 0.000462, "electrons": "51 σ, 60 π, 24 δ, 4 φ", "spin": 1, "S²": 0.76, "highest_filled_level_eV": -3.1, "dipole_D": -3.76, "next_configuration_eV": 0.19, "starts_tried": 49}, {"distance_Å": 2.0, "screening": 0.000208, "electrons": "51 σ, 60 π, 24 δ, 4 φ", "spin": 1, "S²": 0.76, "highest_filled_level_eV": -3.26, "dipole_D": -2.13, "next_configuration_eV": 0.42, "starts_tried": 48}, {"distance_Å": 2.2, "screening": 6.02e-05, "electrons": "51 σ, 60 π, 24 δ, 4 φ", "spin": 1, "S²": 0.76, "highest_filled_level_eV": -3.24, "dipole_D": -3.17, "next_configuration_eV": 0.8, "starts_tried": 46}, {"distance_Å": 2.4, "screening": -2.33e-05, "electrons": "51 σ, 60 π, 24 δ, 4 φ", "spin": 1, "S²": 0.77, "highest_filled_level_eV": -3.5, "dipole_D": -4.58, "spin_in_other_methods": {"Hartree–Fock": 3}, "next_configuration_eV": 0.46, "starts_tried": 43}, {"distance_Å": 2.6, "screening": -6.34e-05, "electrons": "51 σ, 60 π, 24 δ, 4 φ", "spin": 1, "S²": 0.81, "highest_filled_level_eV": -3.39, "dipole_D": -5.35, "spin_in_other_methods": {"Hartree–Fock": 5, "MP2": 3}, "next_configuration_eV": 0.16, "starts_tried": 47}]}, "convergence_with_the_basis": [{"distance_Å": 0.6, "r²SCAN_eV": {"double_zeta": 2773.4, "triple_zeta": 2706.8, "quadruple_zeta": 2690.0}, "triple_over_quadruple_in_%": 0.6}, {"distance_Å": 1.1, "r²SCAN_eV": {"double_zeta": 256.0, "triple_zeta": 248.5, "quadruple_zeta": 247.0}, "triple_over_quadruple_in_%": 0.6}, {"distance_Å": 1.6, "r²SCAN_eV": {"double_zeta": 38.16, "triple_zeta": 37.53, "quadruple_zeta": 37.06}, "triple_over_quadruple_in_%": 1.3}, {"distance_Å": 2.2, "r²SCAN_eV": {"double_zeta": 1.882, "triple_zeta": 1.842, "quadruple_zeta": 1.785}, "triple_over_quadruple_in_%": 3.2}], "against_VASP": {"about": "How close VASP's PAW files can come. These are other runs than those above: r²SCAN without spin and with Fermi smearing of 0.3 eV, for the pair and its atoms, so that both codes treat spin and occupations alike. The values are free energies. VASP had its PBE-made files, a cubic box of 11 Å and the stated cutoff. Its error is against PySCF with all electrons, and includes those of its frozen cores, its overlapping spheres, its cutoff and its box, and that of PySCF's basis. The box's reached 3.5% in tests with Cs, at 3 eV. VASP's error is given as a percentage only where the all-electron repulsion is over 3 eV. A null is a run that didn't converge or finish, as VASP's may not where its spheres overlap far.", "values": [{"distance_Å": 1.1, "all_electrons_eV": 248.5, "VASP_eV": {"La_s and Pb at 400 eV": 72.28, "La and Pb_d at 400 eV": 195.3, "La_GW and Pb_sv_GW at 900 eV": 234.4}, "error_in_%": {"La_s and Pb at 400 eV": -70.9, "La and Pb_d at 400 eV": -21.4, "La_GW and Pb_sv_GW at 900 eV": -5.7}}, {"distance_Å": 1.2, "all_electrons_eV": 165.6, "VASP_eV": {"La_s and Pb at 400 eV": 55.03, "La and Pb_d at 400 eV": 145.1, "La_GW and Pb_sv_GW at 900 eV": 164.0}, "error_in_%": {"La_s and Pb at 400 eV": -66.8, "La and Pb_d at 400 eV": -12.4, "La_GW and Pb_sv_GW at 900 eV": -1.0}}, {"distance_Å": 1.3, "all_electrons_eV": 112.8, "VASP_eV": {"La_s and Pb at 400 eV": 42.78, "La and Pb_d at 400 eV": 108.0, "La_GW and Pb_sv_GW at 900 eV": 114.1}, "error_in_%": {"La_s and Pb at 400 eV": -62.1, "La and Pb_d at 400 eV": -4.2, "La_GW and Pb_sv_GW at 900 eV": 1.1}}, {"distance_Å": 1.4, "all_electrons_eV": 77.96, "VASP_eV": {"La_s and Pb at 400 eV": 33.81, "La and Pb_d at 400 eV": 78.71, "La_GW and Pb_sv_GW at 900 eV": 79.03}, "error_in_%": {"La_s and Pb at 400 eV": -56.6, "La and Pb_d at 400 eV": 1.0, "La_GW and Pb_sv_GW at 900 eV": 1.4}}, {"distance_Å": 1.5, "all_electrons_eV": 54.15, "VASP_eV": {"La_s and Pb at 400 eV": 26.93, "La and Pb_d at 400 eV": 55.57, "La_GW and Pb_sv_GW at 900 eV": 54.64}, "error_in_%": {"La_s and Pb at 400 eV": -50.3, "La and Pb_d at 400 eV": 2.6, "La_GW and Pb_sv_GW at 900 eV": 0.9}}, {"distance_Å": 1.6, "all_electrons_eV": 37.47, "VASP_eV": {"La_s and Pb at 400 eV": 21.36, "La and Pb_d at 400 eV": 38.23, "La_GW and Pb_sv_GW at 900 eV": 37.61}, "error_in_%": {"La_s and Pb at 400 eV": -43.0, "La and Pb_d at 400 eV": 2.0, "La_GW and Pb_sv_GW at 900 eV": 0.4}}, {"distance_Å": 1.8, "all_electrons_eV": 17.22, "VASP_eV": {"La_s and Pb at 400 eV": 12.56, "La and Pb_d at 400 eV": 17.14, "La_GW and Pb_sv_GW at 900 eV": 17.15}, "error_in_%": {"La_s and Pb at 400 eV": -27.1, "La and Pb_d at 400 eV": -0.5, "La_GW and Pb_sv_GW at 900 eV": -0.4}}, {"distance_Å": 2.0, "all_electrons_eV": 6.984, "VASP_eV": {"La_s and Pb at 400 eV": 6.141, "La and Pb_d at 400 eV": 6.903, "La_GW and Pb_sv_GW at 900 eV": 6.944}, "error_in_%": {"La_s and Pb at 400 eV": -12.1, "La and Pb_d at 400 eV": -1.2, "La_GW and Pb_sv_GW at 900 eV": -0.6}}, {"distance_Å": 2.2, "all_electrons_eV": 1.863, "VASP_eV": {"La_s and Pb at 400 eV": 1.935, "La and Pb_d at 400 eV": 1.882, "La_GW and Pb_sv_GW at 900 eV": 1.891}}, {"distance_Å": 2.4, "all_electrons_eV": -0.624, "VASP_eV": {"La_s and Pb at 400 eV": -0.466, "La and Pb_d at 400 eV": -0.554, "La_GW and Pb_sv_GW at 900 eV": -0.551}}]}, "notes_on_the_results": {"doubts": ["At 0.8, 2 Å a coupled-cluster amplitude is over 0.25, so one determinant describes the pair poorly, and MP2 and CCSD(T) are less sure there."]}, "run_times": ["a free atom's levels in PySCF, in r²SCAN and then Hartree–Fock, to choose its frozen core, 2 runs (1 atoms): 9 to 38 s each on 16 vCPUs (AMD EPYC).", "all-electron runs of a free atom in PySCF: a search of its configurations in r²SCAN, and then LDA, PBE0, ωB97M-V, Hartree–Fock, MP2 and CCSD(T), 2 runs (1 atoms): 84 to 1,109 s each on 16 vCPUs (AMD EPYC, Intel Xeon).", "all-electron runs of the pair at each distance in PySCF: a search of its configurations in r²SCAN, and then LDA, PBE0, ωB97M-V, Hartree–Fock, MP2 and CCSD(T) (2 atoms): 38,561 s on 32 vCPUs (AMD EPYC).", "a search of the pair's configurations, in all-electron Hartree–Fock in PySCF (2 atoms): 20,643 s on 32 vCPUs (AMD EPYC).", "all-electron runs of a free atom in PySCF, from each high-spin filling of its s and d orbitals: r²SCAN, LDA, PBE0, ωB97M-V, Hartree–Fock, MP2 and CCSD(T) (1 atoms): 570 s on 16 vCPUs (AMD EPYC).", "all-electron r²SCAN single points without spin in PySCF, of the pair and its atoms (2 atoms): 537 s on 16 vCPUs (AMD EPYC)."]}